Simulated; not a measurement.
{"formula": "Mg3Rh4Zn", "space_group": "R-3m", "property": "optical response and colour of a metal", "method": {"name": "r²SCAN", "program": "dft", "known_error": "In our tests on 21 metals, its reflectance near 633 nm missed the measured one by 4 percentage points in the median, but by 19 to 28 in copper, TiN and AuAl₂, and in an earlier test by 38 in VN."}, "notes": ["The spectrum is that of independent particles, without local fields or spin–orbit coupling. The free electrons' damping isn't calculated, but taken as 0.1 eV. The transitions between bands are smeared by 0.1 eV, and their lifetimes, which would smooth peaks and dips, are left out.", "A reflectance is a flat surface's at normal incidence, and the colour is that of its mirror reflection in daylight. They and ε are means over polarisations. The film is free-standing and has that mean ε, and the sunlight is AM1.5G. The sphere is far smaller than the wavelength, and a value for a range is a mean over photon energy. The dip is the lowest clear local minimum from 390 to 750 nm, and its place is only rough.", "The lowest plasmon is taken as the first energy at which ε₁ rises through zero with an ε₂ under 2, or under 5 if that zero is sharp. The strongest peak of energy loss can lie far higher. Over 8 eV ε₁ often grazes zero, so the plasmon can be many eV wide, and another zero could have counted. Its energy hasn't been tested against measurement."], "structure": {"cell": {"a": 4.326, "c": 21.216}, "sites": [["Mg", "3a", 0, 0, 0], ["Mg", "6c", 0, 0, 0.2502], ["Rh", "6c", 0, 0, 0.1272], ["Rh", "6c", 0, 0, 0.3771], ["Zn", "3b", 0, 0, 0.5]], "relaxed_in": "r²SCAN", "starting_structure": "a calculated one from the Alexandria database"}, "values": {"unscreened_plasma_energy_of_free_electrons_eV": 6.21, "least_unscreened_plasma_energy_over_polarisations_eV": 6.02, "polarisation_of_plasmon_and_onset": "none, as they are those of the mean ε", "lowest_plasmon_eV": 15.55, "interband_onset_eV": null, "reflectance_percent": {"450 nm": 50, "550 nm": 49, "633 nm": 53, "650 nm": 55}, "permittivity_at_633_nm": {"ε1": -4.3, "ε2": 9.7}, "dip_in_reflectance": {"wavelength_nm": 500, "reflectance_percent": 48}, "interband_ε2": {"0.5 eV": 49, "0.75 eV": 26, "1 eV": 15, "1.25 eV": 12, "1.5 eV": 9.4, "2 eV": 9.6, "3 eV": 10, "5 eV": 6.2}, "plasmonic_quality_−ε1/ε2_at_633_nm": 0.44, "colour_CIELAB": {"L*": 76, "a*": 3, "b*": 0, "C*": 3}, "sunlight_absorbed_by_an_opaque_piece_percent": 32, "daylight_through_a_10_nm_film_percent": 38, "width_of_hyperbolic_range_eV": 0.0, "absorption_of_a_small_sphere_in_water_um2_per_um3": {"400 to 700 nm": 24, "700 to 1350 nm": 5.2}, "mean_interband_ε2_from_800_to_2500_nm": 19}, "ground_state": {"method": "r²SCAN", "program": "dft", "energy_above_hull_meV_per_atom": 2, "magnetic_order": "none"}, "notes_on_the_results": {"notes": ["The free electrons' plasma energy is 6.21 eV (6.3 across c and 6.0 along c). The mean ε₁ first rises through zero at 4.63 eV, but with an ε₂ of 4.6 that is too damped to count as a plasmon. With such a loss a zero counts only if its width is under a fifth of its energy, and this one's width is 1.43 eV. The lowest zero that is sharp, or has little loss, is the plasmon at 15.55 eV.", "Up to 8 eV, the mean ε₂ of the transitions between bands has local peaks of 11 at 2.7 eV and 6.4 at 5.1 eV. It is already over 1 at 0.3 eV, the lowest energy that is looked at, so no onset is given. A clear window, in which it stays under 1 just above the plasmon, is looked for only where the plasmon lies under 5 eV.", "Between 0.5 and 5 eV, a small sphere of it in water absorbs with its most prominent peak at 4.41 eV, where its cross-section for each volume is 74 μm² per μm³ and ε is −0.97 + 5.0i. The sphere's plasmon needs ε₁ near −3.5 and a small ε₂.", "From 6.97 eV to 7.03 eV, ε₁ is negative for one polarisation and positive for another. But to count as hyperbolic it has to be larger in size than ε₂ in both, and no such range is 0.05 eV wide. Within that stretch it comes nearest at 7.00 eV, where ε is 0.03 + 2.6i across c and −0.05 + 2.7i along c."]}, "run_times": {"this_property": ["r²SCAN single point with independent-particle optics (8 atoms, 500 k-points, 113 bands, k·p interpolation between the k-points): 77 s on 4 vCPUs (AMD EPYC)."]}}